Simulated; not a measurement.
{"step": "a step that breaks As97–As100 and H248–H249 and forms As100–H249 and As103–H248, which the search gave in place of As–As + H₂ → As–H + H–As", "site": "one of the stack's own As–As bonds", "place": "1.2 Å into the In₀.₅Ga₀.₅As from interface 1, the upper As-terminated (001) face of In₀.₅Ga₀.₅As under Al₂O₃", "stack": "Al₂O₃ on As-terminated In₀.₅Ga₀.₅As(001)", "model": "The clean cell has 247 atoms and is 11.8 × 11.7 Å in the plane. It repeats 20 Å of In₀.₅Ga₀.₅As and 12 Å of amorphous Al₂O₃, with no vacuum. The cell is a periodic stack of 20 Å of In₀.₅Ga₀.₅As(001), at its own r²SCAN lattice in the plane, and 12 Å of amorphous Al₂O₃, of about 3.2 g/cm³. The alloy is ordered, with In and Ga in alternate planes that are normal to the interface. The channel's two faces have 13 As–Al and 4 As–H bonds, and 4 As–As between their own atoms. The film has just enough oxygen to close every shell. The learned potentials NEP89 and PET-MAD melted the film and cooled it over about 110 ps, with restraints that kept the faces' chosen bonds, the layers and a small dipole, and kept it from crystallising. It was chosen from several such quenches for a clean gap and a weak field in the channel, in r²SCAN. r²SCAN made and undid 12 defects in it, to let it settle, and relaxed its atoms and its period. A real interface has many local structures, and this is only one model. Its faces' As was allowed to bond to the film's metal but not to O, which sets a large dipole. Seven As atoms there are threefold. In HSE06 the film's bands, and probably its defects' levels with them, lie 1.7 eV lower against the channel than on a cation-terminated (001) face, and the barrier for electrons is 1.1 eV in place of 2.8. Measured barriers are nearer the latter.", "method": "Plane-wave PAW DFT in our DFT code, with waves that fade out about a cutoff of 510 eV and end at 561, the one k-point (¼, ¼, ¼) and 0.01 eV of Gaussian smearing. A model of springs sketched routes for this step, with its possible partners and the sides from which they meet. PET-MAD and another learned potential followed those, and proposed 3 routes. The meta-GGA r²SCAN took a single point at each one's top, and relaxed the ends of each, with all atoms free in a fixed lattice. It ran a climbing-image nudged elastic band of five inner images on 1 of them. The screened hybrid HSE06 then relaxed that route's ends and band again. The values in the double range-separated hybrid HISS are single points on HSE06's structures. The values in r²SCAN+rVV10 and the GGA RPBE are single points on r²SCAN's structures. The periodic images of each stage's fitted dipole are removed by this study's own model of layered dielectrics. Every functional's start, top and end were solved with a search for lower electronic states. This is one step at one site of one model, and another mechanism can be lower. The energies have no vibrations, tunnelling or temperature.", "known_errors": "Against 10 measured activation energies of H₂'s reaction with dangling bonds and of the H's loss, with zero-point terms, HSE06 was 0.35 eV off on average (16% of their size). That missed our marks, but beat predicting no change between like cases. The others' mean misses were: HISS 0.36 eV (17%), r²SCAN 0.39 eV (18%). At the Si and Ge of a channel, its barriers counted from H₂ in the gas were on average 0.33 eV too low (21%), and its energies to free an H atom 0.48 eV too high (18%). Some of the measured barriers count from H₂ dissolved in the oxide, which could move that first error by 0.1 eV (6%) either way. Those are all in Si, SiGe, SiC or SiO₂, and no other material's, passivant's or step's energy was checked. In 162 cases drawn at random, a wider search from another seed found a top over 0.1 eV lower in r²SCAN for 11, by up to 1.05 eV (65% of its barrier). In 124 cases, VASP's r²SCAN barrier on the same structures differed by 0.01 eV on average (0.9%).", "notes": ["The path was begun for the named step, so a more direct one between these ends can be much lower.", "In HSE06 and r²SCAN the step between the relaxed ends differs from its name, as As97–As100 also breaks and As100–As103 is parted at both ends."], "conventions": "The reaction energy is the end's less the start's. Each is this route's own local minimum, with the reactants or the products side by side, and their lowest form can lie well under it. Atoms keep their numbers in the clean stack, but for added ones and the site's own H, which follow those, and z runs across the layers. Each near atom is given in one periodic image, so a bond may cross the cell's edge. An IAO charge is an atom's charge in our DFT code's intrinsic atomic orbitals.", "bonds_in_HSE06": {"broken": ["As97–As100", "H248–H249"], "formed": ["As100–H249", "As103–H248"]}, "barrier_eV": {"HSE06": 1.02, "HISS": 1.14, "r²SCAN": 0.97, "r²SCAN+rVV10": 0.98, "RPBE": 0.98}, "reverse_barrier_eV": {"HSE06": 0.71, "HISS": 0.82, "r²SCAN": 0.64, "r²SCAN+rVV10": 0.64, "RPBE": 0.58}, "reaction_energy_eV": {"HSE06": 0.32, "HISS": 0.32, "r²SCAN": 0.33, "r²SCAN+rVV10": 0.34, "RPBE": 0.41}, "eV over the neutral site alone and H₂ in the gas": {"start": {"HSE06": 0.27, "HISS": 0.18, "r²SCAN": 0.2, "r²SCAN+rVV10": 0.1, "RPBE": 0.51}, "top": {"HSE06": 1.29, "HISS": 1.32, "r²SCAN": 1.17, "r²SCAN+rVV10": 1.08, "RPBE": 1.49}, "end": {"HSE06": 0.58, "HISS": 0.51, "r²SCAN": 0.53, "r²SCAN+rVV10": 0.44, "RPBE": 0.91}}, "agreement_of_the_functionals": {"spread_of_the_barrier": "0.17 eV, or 17% of HSE06's barrier", "all_give_the_reaction_energy_one_sign": true}, "paths": {"HSE06": {"distance_along_it_angstrom": [0.0, 0.97, 1.78, 2.91, 4.01, 5.31, 6.64], "uncorrected_energy_eV": [0.0, 0.23, 0.15, 0.24, 0.42, 1.02, 0.31], "lengths_angstrom": {"As97–As100": [2.52, 2.5, 2.49, 2.48, 2.46, 2.81, 3.26], "As100–As103": [3.71, 4.44, 4.93, 5.0, 5.19, 4.53, 3.94], "As100–H249": [3.07, 3.06, 3.04, 2.83, 2.39, 1.78, 1.54], "As103–H248": [3.47, 3.7, 3.6, 2.89, 2.59, 1.89, 1.5], "H248–H249": [0.75, 0.75, 0.75, 0.75, 0.76, 0.92, 1.94]}}, "r²SCAN": {"distance_along_it_angstrom": [0.0, 0.97, 1.9, 2.99, 4.29, 5.28, 6.64], "uncorrected_energy_eV": [0.0, 0.22, 0.18, 0.31, 0.55, 0.96, 0.33], "lengths_angstrom": {"As97–As100": [2.53, 2.52, 2.5, 2.49, 2.48, 2.81, 3.28], "As100–As103": [3.72, 4.45, 4.88, 5.02, 5.18, 4.56, 3.96], "As100–H249": [3.04, 3.06, 3.15, 2.92, 2.28, 1.8, 1.54], "As103–H248": [3.46, 3.71, 3.34, 2.9, 2.51, 1.91, 1.5], "H248–H249": [0.75, 0.75, 0.74, 0.75, 0.76, 0.91, 1.98]}}}, "hydrogen's_vibrations_in_r²SCAN": {"moving_atoms_with_all_others_held": ["H248", "H249"], "harmonic_modes_per_cm": {"start": [211, 274, 301, 371, 404, 4310], "top": [326, 454, 875, 891, 1106, 1849], "end": [518, 563, 612, 746, 1995, 2243], "H₂ in the gas": [4437]}, "note": "The top's unstable mode needs atoms that are held here, so it isn't among these, and the top's zero-point term keeps a mode too many.", "zero_point_energy_to_add_eV": {"barrier": {"H": -0.023, "D": -0.016}, "top_over_H₂_in_the_gas": {"H": 0.07, "D": 0.05}, "reverse_barrier": {"H": -0.073, "D": -0.052}, "reaction_energy": {"H": 0.05, "D": 0.035}}}, "rates": {"about": "Estimates as (kT/h) exp(−barrier/kT), with any zero-point term above, and with no entropy or tunnelling. They are for atoms that already lie as at that end, so the supply of a reactant isn't in them. A barrier under 0.15 eV has none, nor has a path with no top between its ends, or an end that is held or that lies over a dip. The isotope ratio is from the harmonic partition functions of the modes above. An error of 0.1 eV is a factor of 18 at 125 °C, and of 6 at 400 °C.", "forward at 125 °C": {"log10_per_second": {"HSE06": 0.3, "HISS": -1.2, "r²SCAN": 0.9, "r²SCAN+rVV10": 0.8, "RPBE": 0.8}, "spread_in_decades": 2.1, "rate_over_that_with_D_for_every_moving_H": 2.0}, "forward at 400 °C": {"log10_per_second": {"HSE06": 5.7, "HISS": 4.8, "r²SCAN": 6.1, "r²SCAN+rVV10": 6.0, "RPBE": 6.0}, "spread_in_decades": 1.3, "rate_over_that_with_D_for_every_moving_H": 1.6}, "reverse at 125 °C": {"log10_per_second": {"HSE06": 4.9, "HISS": 3.5, "r²SCAN": 5.7, "r²SCAN+rVV10": 5.7, "RPBE": 6.5}, "spread_in_decades": 3.0, "rate_over_that_with_D_for_every_moving_H": 1.8}, "reverse at 400 °C": {"log10_per_second": {"HSE06": 8.4, "HISS": 7.6, "r²SCAN": 8.9, "r²SCAN+rVV10": 8.9, "RPBE": 9.4}, "spread_in_decades": 1.8, "rate_over_that_with_D_for_every_moving_H": 1.3}}, "electrons_in_HSE06": {"gap of In₀.₅Ga₀.₅As, eV": 0.52, "start": {"iao_charges": {"H248": -0.01, "H249": 0.03, "As100": -0.13, "As103": -0.39}, "localised orbitals over the valence edge of In₀.₅Ga₀.₅As": [{"eV": -0.44, "spin": "both", "filling": 1.0, "largest_shares": {"As103": 0.22, "As87": 0.04}}]}, "top": {"iao_charges": {"H248": 0.05, "H249": -0.09, "As100": -0.1, "As103": -0.31}, "localised orbitals over the valence edge of In₀.₅Ga₀.₅As": [{"eV": -0.19, "spin": "both", "filling": 1.0, "largest_shares": {"As103": 0.24, "As97": 0.15, "H249": 0.08, "H248": 0.06}}]}, "end": {"iao_charges": {"H248": 0.01, "H249": -0.06, "As100": -0.13, "As103": -0.14}}}, "ends_in_HSE06": {"start": [{"atom": "H248", "bonds_angstrom": {"H249": 0.748}}, {"atom": "H249", "bonds_angstrom": {"H248": 0.748}}, {"atom": "As100", "bonds_angstrom": {"Ga92": 2.472, "As97": 2.517, "In93": 2.628}, "bond_angles_degrees": [97.0, 98.3, 98.4]}, {"atom": "As103", "bonds_angstrom": {"Al171": 2.406, "Ga96": 2.472, "In95": 2.604}, "bond_angles_degrees": [108.2, 108.4, 110.8]}], "end": [{"atom": "H248", "bonds_angstrom": {"As103": 1.497}}, {"atom": "H249", "bonds_angstrom": {"As100": 1.541}}, {"atom": "As100", "bonds_angstrom": {"H249": 1.541, "Ga92": 2.479, "In93": 2.691}, "bond_angles_degrees": [86.7, 94.2, 102.0]}, {"atom": "As103", "bonds_angstrom": {"H248": 1.497, "Al171": 2.469, "Ga96": 2.491, "In95": 2.654}, "bond_angles_degrees": [89.0, 93.3, 102.0, 110.4, 120.9, 126.9]}]}, "near_atoms_in_HSE06_angstrom": {"start": {"H249": [-1.53, -1.41, 0.84], "H248": [-1.55, -2.09, 0.53], "As100": [-1.32, 1.54, 0.02], "As103": [1.54, -0.79, -0.38], "Ga92": [-2.36, 0.1, -1.69], "Al171": [1.89, -0.95, 1.99], "O145": [1.91, 0.84, 2.32], "In93": [0.56, 2.61, -1.47], "As84": [-1.04, -1.7, -2.82], "In95": [0.62, -3.07, -1.23], "O151": [0.43, -1.27, 3.22], "Al117": [0.69, 2.05, 2.9], "As87": [2.37, 1.36, -2.9], "O246": [1.86, -2.91, 2.0], "O201": [-0.43, 3.29, 2.52], "H105": [-3.97, -1.12, 1.02], "Ga96": [3.7, -0.26, -1.46], "In79": [0.67, -0.21, -4.22], "Al119": [-0.87, -0.49, 4.18], "Al180": [0.46, -3.04, 3.04], "As99": [-4.36, -0.88, -0.42], "O170": [-2.37, -1.3, 3.57], "As97": [-2.99, 3.42, -0.1], "O128": [-1.18, -3.68, 2.74], "O191": [3.76, -1.32, 2.55], "Al114": [3.61, -3.09, 2.12], "Al200": [-2.87, -2.98, 3.2], "Al135": [-1.99, -4.86, 1.59], "O153": [-3.59, -4.16, 1.92]}, "top, those over 0.1 Å from the start": {"H249": [0.0, 0.0, 0.0], "H248": [0.8, -0.44, -0.12], "As100": [-1.13, 1.38, 0.1], "As103": [2.37, -1.48, -0.27], "O145": [1.84, 0.81, 2.23], "In95": [0.64, -3.18, -1.27], "Al117": [0.6, 2.04, 2.83], "O246": [1.77, -2.93, 2.09], "Ga96": [3.9, -0.16, -1.61], "Al180": [0.39, -3.03, 3.12], "As97": [-2.95, 3.51, -0.08], "O191": [3.7, -1.33, 2.65]}, "end, those over 0.1 Å from the start": {"H249": [-0.22, -0.29, 0.35], "H248": [1.22, -0.16, -0.95], "As100": [-1.01, 1.03, 0.31], "As103": [2.13, -1.23, -0.42], "Ga92": [-2.31, 0.05, -1.55], "O145": [1.86, 0.82, 2.23], "In93": [0.52, 2.55, -1.31], "In95": [0.57, -3.2, -1.29], "Al117": [0.56, 2.04, 2.77], "O201": [-0.52, 3.34, 2.51], "Ga96": [4.02, -0.17, -1.65], "As97": [-2.96, 3.61, -0.07]}}, "run_times": ["r²SCAN relaxation in our DFT code (247 atoms): 162 s on 16 vCPUs (AMD EPYC).", "r²SCAN single point with a search for lower states in our DFT code, 4 runs (247 to 249 atoms): 102 to 131 s each on 32 vCPUs (AMD EPYC).", "sketches of the reaction's routes from a model of springs: 3 s on 2 vCPUs (AMD EPYC).", "searches for saddles and their ends with a learned potential, and not DFT (249 atoms): 63 s on one shared H100.", "r²SCAN single point in our DFT code, 3 runs (249 atoms): 62 to 81 s each on 16 vCPUs (AMD EPYC).", "r²SCAN relaxation of a reaction's end in our DFT code, 6 runs (249 atoms): 140 to 397 s each on 16 vCPUs (AMD EPYC).", "search of the reaction's routes with the learned potential PET-MAD (249 atoms): 718 s on 16 vCPUs (Intel Xeon).", "r²SCAN elastic band in our DFT code (249 atoms): 624 s on 32 vCPUs (AMD EPYC).", "HSE06 relaxation in our DFT code (247 atoms): 280 s on 32 vCPUs (AMD EPYC).", "HSE06 single point with a search for lower states in our DFT code, 4 runs (247 to 249 atoms): 50 to 61 s each on one H200.", "HSE06 relaxation of a reaction's end in our DFT code, 2 runs (249 atoms): 230 to 288 s each on 32 vCPUs (AMD EPYC).", "HSE06 elastic band in our DFT code (249 atoms): 143 s on one H200.", "HISS single point with a search for lower states in our DFT code (249 atoms): 86 s on one H100.", "HISS single point with a search for lower states in our DFT code, 3 runs (247 to 249 atoms): 64 to 81 s each on one H200.", "RPBE single point with a search for lower states in our DFT code, 4 runs (247 to 249 atoms): 73 to 78 s each on 32 vCPUs (AMD EPYC).", "r²SCAN+rVV10 single point with a search for lower states in our DFT code, 4 runs (247 to 249 atoms): 88 to 101 s each on 32 vCPUs (AMD EPYC).", "r²SCAN displacements of hydrogen in our DFT code, 3 runs (249 atoms): 389 to 473 s each on 16 vCPUs (AMD EPYC)."]}